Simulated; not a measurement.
{"material": "P4/mmm FePt(001) on Pnma SrRuO₃(010)", "family": "joints between two conductors", "design": {"substrate": "SrRuO3", "film": "FePt", "fit": 1}, "method": "One abrupt interface between two stoichiometric slabs in vacuum, at 0 K, with the film strained to the substrate. Indices are on the axes of each space group's standard setting. Each crystal was relaxed beforehand in r²SCAN+rVV10 in VASP. The learned potential PET-MAD ranked its faces and endings, and with D3 chose the arrangement, and but for magnetic metals and some other magnets set the film's thinning and inner displacements and each slab's far face, which DFT holds as they are. r²SCAN+rVV10 in our DFT code (PAW, 480 eV, dipole correction) relaxed up to 6 Å on each side of the interface, and the same atoms of each slab alone, for up to three pairs of endings. The values are those of the pair with the highest work of separation less the cost of its two cuts, which is the potential's less what the bare slabs gain in DFT.", "check_against_measurements": {"summary": "The works were compared with published values for 30 pairs. The 6 pairs of solid elements, whose values rest on estimated surface energies, were 0.27 J/m² off (root mean square), but the 24 of a metal on a carbide, nitride or boride, mostly measured as liquid drops and then raised by 28% (the median by which the solid metals' calculated surface energies exceed their liquids' measured surface tensions), were 1.3 J/m² too high on average, and their differences hardly beat predicting none (1.15 against 1.26 J/m²). The work functions of 41 faces, nearly all of elements, were 0.31 eV off, and 0.11 eV too low on average. Works between other compounds, and the distance, are unchecked. About a fifth of the library was added after this comparison: most of its magnets, ordered alloys and semimetals, every crystal of over 24 atoms, and those with Pr, Nd or a noble gas.", "properties": {"work of separation": {"bar": "missed, with an error in a change of 1.18 J/m², against a bar of 0.45 and 1.44 for predicting no change", "least_change_taken_as_resolved": "1.45 J/m²"}, "contact potential": {"bar": "missed, with an error in a change of 0.41 eV, against a bar of 0.30 and 0.82 for predicting no change", "least_change_taken_as_resolved": "0.45 eV"}}}, "warnings": ["Nothing tests how far the two crystals would react in time, or whether this interface could be grown. Other faces, endings or oxygen contents can give very different values."], "substrate": {"formula": "SrRuO3", "space_group": "Pnma", "lattice_lengths_A": [5.531, 7.848, 5.568], "face": "(010)", "cells_in_the_ending": 1, "outer_planes_before_relaxing": "Ru₂O₂, O₂ at 0.5 Å, Sr₂O₂ at 2.2 Å", "on_the_relaxed_bare_face": "each element's outermost atom lies at a depth of 0.0 Å for O, 0.3 Å for Ru and 2.1 Å for Sr", "bare_work_function_eV": 4.78}, "film": {"formula": "FePt", "space_group": "P4/mmm", "lattice_lengths_A": [2.727, 2.727, 3.709], "face": "(001)", "cells_in_the_ending": 1, "outer_planes_before_relaxing": "Fe, Pt at 1.9 Å", "on_the_relaxed_bare_face": "each element's outermost atom lies at a depth of 0.0 Å for Fe and 1.8 Å for Pt", "note": "The lattice lengths are the unstrained crystal's, and the bare levels the strained film's.", "bare_work_function_eV": 4.47}, "fit": "4 cells of FePt(001) on 1 of SrRuO₃(010), with [010] along [100], in 30.8 Å² and 62 atoms; the film is strained by +2.1% and +1.4% in the plane and −1.9% along its normal", "values": {"work_of_separation_J_per_m2": 4.63, "shortest_distance_across_A": 1.88, "contact_potential_eV": -0.31}, "standard_errors": {}, "definitions": {"work_of_separation_J_per_m2": "The energy to part the interface into two relaxed slabs, with the film still strained.", "shortest_distance_across_A": "The shortest distance between an atom of the substrate and one of the film.", "contact_potential_eV": "The film's work function less the substrate's, on the bare faces that join."}, "search": ["the learned potential PET-MAD, with D3's dispersion, relaxed 32 placings of 4 pairs of endings, and has a work of separation of 6.87 J/m² for this one", "SrRuO₃ ends, before relaxing and in one cell of its face, in Ru₂O₂, O₂ at 0.5 Å, Sr₂O₂ at 2.2 Å", "FePt ends, before relaxing and in one cell of its face, in Fe, Pt at 1.9 Å", "the potential has no spin, and was given Cr in place of Fe", "in the search, ferromagnetic SrRuO₃ kept its bulk's structure throughout", "in the search, ferromagnetic FePt kept its bulk's structure throughout"], "other_endings": [], "bonding": "shortest distance across 1.88 Å (Fe–O, the film's atom first); contacts within 1.17 times their covalent radii and 0.7 Å of both atoms' shortest: Fe–O 13.0 per nm² at 1.88–1.95 Å, Fe–Ru 13.0 per nm² at 2.63–2.65 Å", "structure": {"cell_A": [[5.532, 0.0, 0.0], [0.0, 5.568, 0.0], [0.0, 0.0, 38.4]], "symbols": "Sr Sr O O O O Ru Ru O O Sr Sr O O O O Ru Ru O O Sr Sr O O O O Ru Ru O O Pt Fe Pt Fe Pt Fe Pt Fe Pt Fe Pt Fe Pt Fe Pt Fe Pt Fe Pt Fe Pt Fe Pt Fe Pt Fe Pt Fe Pt Fe Pt Fe", "substrate_atoms": 30, "positions_from_the_learned_potential_A": [[5.41, 2.77, 6.99], [2.64, 0.02, 6.99], [2.79, 3.09, 6.99], [0.02, 5.26, 6.99], [3.99, 1.23, 8.73], [1.22, 1.55, 8.73], [0.0, 0.0, 8.96], [2.77, 2.78, 8.96], [1.54, 4.34, 9.18], [4.31, 4.01, 9.18], [0.12, 2.8, 10.92], [2.89, 5.55, 10.92], [2.75, 2.48, 10.92], [5.51, 0.31, 10.92], [4.31, 4.01, 12.66], [1.54, 4.34, 12.66], [2.77, 2.78, 12.88], [0.0, 0.0, 12.88], [1.22, 1.55, 13.11], [3.99, 1.23, 13.11], [5.41, 2.77, 14.84], [2.64, 0.02, 14.84], [2.79, 3.09, 14.84], [0.02, 5.26, 14.84], [3.99, 1.23, 16.58], [1.22, 1.55, 16.58], [0.0, 0.0, 16.8], [2.77, 2.78, 16.8], [1.54, 4.34, 17.03], [4.31, 4.01, 17.03], [2.71, 5.57, 31.41], [1.32, 1.39, 29.59], [2.71, 5.57, 27.77], [1.32, 1.39, 25.95], [2.71, 5.57, 24.13], [1.32, 1.39, 22.31], [2.71, 5.57, 20.49], [1.32, 1.39, 18.67], [5.47, 5.57, 31.41], [4.09, 1.39, 29.59], [5.47, 5.57, 27.77], [4.09, 1.39, 25.95], [5.47, 5.57, 24.13], [4.09, 1.39, 22.31], [5.47, 5.57, 20.49], [4.09, 1.39, 18.67], [2.71, 2.78, 31.41], [1.32, 4.17, 29.59], [2.71, 2.78, 27.77], [1.32, 4.17, 25.95], [2.71, 2.78, 24.13], [1.32, 4.17, 22.31], [2.71, 2.78, 20.49], [1.32, 4.17, 18.67], [5.47, 2.78, 31.41], [4.09, 4.17, 29.59], [5.47, 2.78, 27.77], [4.09, 4.17, 25.95], [5.47, 2.78, 24.13], [4.09, 4.17, 22.31], [5.47, 2.78, 20.49], [4.09, 4.17, 18.67]], "relaxed_positions_A": [[5.41, 2.77, 6.99], [2.64, 0.02, 6.99], [2.79, 3.09, 6.99], [0.02, 5.26, 6.99], [3.99, 1.23, 8.73], [1.22, 1.55, 8.73], [0.0, 0.0, 8.96], [2.77, 2.78, 8.96], [1.54, 4.34, 9.18], [4.31, 4.01, 9.18], [0.12, 2.8, 10.92], [2.89, 5.55, 10.92], [2.75, 2.48, 10.92], [5.51, 0.31, 10.92], [4.31, 4.01, 12.64], [1.54, 4.34, 12.64], [2.76, 2.77, 12.87], [-0.01, 0.01, 12.87], [1.21, 1.56, 13.09], [3.98, 1.23, 13.1], [5.4, 2.78, 14.84], [2.64, 0.01, 14.84], [2.78, 3.07, 14.81], [0.02, 5.28, 14.81], [3.9, 1.18, 16.7], [1.14, 1.61, 16.71], [-0.04, -0.01, 16.89], [2.73, 2.79, 16.89], [1.64, 4.46, 16.9], [4.4, 3.9, 16.89], [2.74, 5.56, 31.41], [1.36, 1.39, 29.59], [2.74, 5.56, 27.77], [1.36, 1.39, 25.95], [2.74, 5.56, 24.13], [1.36, 1.38, 22.32], [2.75, 5.58, 20.46], [1.3, 1.45, 18.65], [5.51, 5.56, 31.41], [4.13, 1.39, 29.59], [5.51, 5.56, 27.77], [4.13, 1.39, 25.95], [5.51, 5.56, 24.13], [4.13, 1.39, 22.32], [5.51, 5.58, 20.48], [4.06, 1.33, 18.64], [2.74, 2.78, 31.41], [1.36, 4.17, 29.59], [2.74, 2.78, 27.77], [1.36, 4.17, 25.95], [2.74, 2.78, 24.13], [1.36, 4.17, 22.3], [2.75, 2.76, 20.49], [1.41, 4.2, 18.74], [5.51, 2.78, 31.41], [4.13, 4.17, 29.59], [5.51, 2.78, 27.77], [4.13, 4.17, 25.95], [5.51, 2.78, 24.13], [4.12, 4.17, 22.3], [5.51, 2.77, 20.46], [4.18, 4.13, 18.74]], "largest_force_eV_per_A": 0.068}, "run_times": ["structure search with the learned potential PET-MAD and D3 (62 atoms): 66 s on 16 vCPUs (AMD EPYC).", "r²SCAN+rVV10 relaxation of a slab in our DFT code, 3 runs (30 to 62 atoms): 76 to 751 s each on 16 vCPUs (AMD EPYC).", "r²SCAN+rVV10 single point of a slab in our DFT code, 3 runs (30 to 62 atoms): 57 to 251 s each on 16 vCPUs (AMD EPYC, Intel Xeon)."]}